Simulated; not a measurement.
{"series": "On α-AlF₃(01-12) with one added AlF₃ unit, MCl₄ hands one Cl to one Al atom, and leaves with one of the surface's halogen atoms", "what_changes": "the central atom M", "about": "These values are gathered from the members' own records, and the series may have further members that aren't given here. A pair of members is compared in the methods that have both. The methods disagree on it if two put it in opposite orders, each by more than any stated margin, and it's otherwise too close to tell if one is within that margin. Signs are counted likewise. A percentage is null where the mean size is within the margin. Agreement between methods doesn't show that they're right.", "quantities": [{"quantity": "the barrier from the lowest earlier minimum on the surface to the saddle, in eV", "methods_and_checks": ["A model of a step in thermal atomic layer etching. Materials and reagents are varied systematically, so this pair needn't be a known or workable etch. A star marks what is bound to the surface. Each gas is the one written molecule, though some would condense or form dimers, as those of Al and Ga do strongly. Plane-wave PAW DFT on slabs in the DFT code, with no zero-point terms. A learned potential proposed the structures, r²SCAN+rVV10 converged them, and any other method is a single point on those. This sort missed our check against the temperatures at which chlorosilanes begin to exchange Cl for F on fluoride powders, which tests only an order. Over 14 cases, the path's highest point over the free reagent in r²SCAN+rVV10 put 16 of 22 like pairs (73%) in the measured order, where the mark was 75% and chance gives 50%. No other reagent or sort of surface was tested. Si(CH₃)₄, which doesn't react, lay above SiCl₄ on 5 of the 5 fluorides that have both values, where the mark was 5 of 6. No single step's measured barrier was found. RPBE has no dispersion term, so can put a state that dispersion binds, as it does a large adsorbed molecule, far too high. The methods' agreement is therefore also counted without it. A search with twice the effort and another seed led DFT to a highest saddle or a product over 0.1 eV lower in 8 of 28 repeated cases (by up to 1.19 eV), and to another sort of outcome in 3. On bare oxides alone, it found a lower one in 4 of 7. "], "members": [{"member": "C", "note": "F* + CCl₄ → Cl* + CFCl₃. C goes to a terminal F of the same Al atom. On its way CCl₃ is held as a cation, with a Bader charge of +0.9. No path was converged up to one of its minima, so a higher saddle may lie there. Its own record lists a doubt. It counts from the gas bound at another site.", "r²SCAN+rVV10": 1.31, "HSE06-D3(BJ)": 1.45, "rev-vdW-DF2": 1.12, "RPBE": 0.74, "ωB97M-V": 1.49}, {"member": "Ge", "note": "F* + GeCl₄ → Cl* + GeFCl₃. Ge goes to a bridging F of the same Al atom. In r²SCAN+rVV10 this path's own products lie 0.1 eV above the saddle. No path was converged up to one of its minima, so a higher saddle may lie there. Its own record lists a doubt. It counts from the gas bound at another site.", "r²SCAN+rVV10": 1.39, "HSE06-D3(BJ)": 1.33, "rev-vdW-DF2": 1.19, "RPBE": 0.81, "ωB97M-V": 1.34}, {"member": "Si", "note": "F* + SiCl₄ → Cl* + SiFCl₃. Si goes to a bridging F of the same Al atom. In r²SCAN+rVV10 this path's own products lie 0.2 eV above the saddle. No path was converged up to one of its minima, so a higher saddle may lie there. Its own record lists a doubt. It counts from the gas bound at another site.", "r²SCAN+rVV10": 1.25, "HSE06-D3(BJ)": 1.29, "rev-vdW-DF2": 1.2, "RPBE": 1.33, "ωB97M-V": 1.19}, {"member": "Sn", "note": "F* + SnCl₄ → Cl* + SnFCl₃. Sn goes to a terminal F of the same Al atom. In r²SCAN+rVV10 this path's own products lie 0.2 eV above the saddle. In r²SCAN+rVV10 another proposed path, which wasn't followed, has a saddle 0.4 eV lower. Its own record lists a doubt.", "r²SCAN+rVV10": 1.97, "HSE06-D3(BJ)": 1.85, "rev-vdW-DF2": 1.69, "RPBE": 0.91, "ωB97M-V": 1.87}, {"member": "Ti", "note": "F* + TiCl₄ → Cl* + TiFCl₃. Ti goes to a terminal F of the same Al atom. The Ti–F bond is already made at the path's start, and its forming may have a barrier. No path was converged up to one of its minima, so a higher saddle may lie there. In r²SCAN+rVV10 another proposed path, which wasn't followed, has a saddle 0.6 eV lower. Its own record lists a doubt. It counts from the gas bound at another site.", "r²SCAN+rVV10": 1.79, "HSE06-D3(BJ)": 1.7, "rev-vdW-DF2": 1.52, "RPBE": 0.65, "ωB97M-V": 1.72}], "agreement": {"margin": 0.03, "all methods but RPBE": {"on_each_member's_sign": {"agree": 5, "disagree": 0}, "on_each_pair's_order": {"agree": 7, "disagree": 2, "too_close_to_tell": 1}}, "all methods": {"on_each_member's_sign": {"agree": 5, "disagree": 0}, "on_each_pair's_order": {"agree": 3, "disagree": 7}}, "HSE06-D3(BJ) against r²SCAN+rVV10": {"on_each_member's_sign": {"agree": 5, "disagree": 0}, "on_each_pair's_order": {"agree": 9, "disagree": 1}, "mean_difference": -0.018, "mean_absolute_difference_as_percent_of_the_mean_size": 5.8, "mean_absolute_difference_in_changes_between_members_as_percent_of_their_mean_size": 33.9}, "rev-vdW-DF2 against r²SCAN+rVV10": {"on_each_member's_sign": {"agree": 5, "disagree": 0}, "on_each_pair's_order": {"agree": 8, "disagree": 1, "too_close_to_tell": 1}, "mean_difference": -0.198, "mean_absolute_difference_as_percent_of_the_mean_size": 12.8, "mean_absolute_difference_in_changes_between_members_as_percent_of_their_mean_size": 28.1}, "ωB97M-V against r²SCAN+rVV10": {"on_each_member's_sign": {"agree": 5, "disagree": 0}, "on_each_pair's_order": {"agree": 9, "disagree": 1}, "mean_difference": -0.02, "mean_absolute_difference_as_percent_of_the_mean_size": 6.0, "mean_absolute_difference_in_changes_between_members_as_percent_of_their_mean_size": 30.2}, "RPBE against r²SCAN+rVV10": {"on_each_member's_sign": {"agree": 5, "disagree": 0}, "on_each_pair's_order": {"agree": 4, "disagree": 6}, "mean_difference": -0.654, "mean_absolute_difference_as_percent_of_the_mean_size": 44.5, "mean_absolute_difference_in_changes_between_members_as_percent_of_their_mean_size": 152.6}}}, {"quantity": "the largest rise on the whole way from the reactants to the products, any desorption included, in eV", "methods_and_checks": ["A model of a step in thermal atomic layer etching. Materials and reagents are varied systematically, so this pair needn't be a known or workable etch. A star marks what is bound to the surface. Each gas is the one written molecule, though some would condense or form dimers, as those of Al and Ga do strongly. Plane-wave PAW DFT on slabs in the DFT code, with no zero-point terms. A learned potential proposed the structures, r²SCAN+rVV10 converged them, and any other method is a single point on those. This sort missed our check against the temperatures at which chlorosilanes begin to exchange Cl for F on fluoride powders, which tests only an order. Over 14 cases, the path's highest point over the free reagent in r²SCAN+rVV10 put 16 of 22 like pairs (73%) in the measured order, where the mark was 75% and chance gives 50%. No other reagent or sort of surface was tested. Si(CH₃)₄, which doesn't react, lay above SiCl₄ on 5 of the 5 fluorides that have both values, where the mark was 5 of 6. No single step's measured barrier was found. RPBE has no dispersion term, so can put a state that dispersion binds, as it does a large adsorbed molecule, far too high. The methods' agreement is therefore also counted without it. A search with twice the effort and another seed led DFT to a highest saddle or a product over 0.1 eV lower in 8 of 28 repeated cases (by up to 1.19 eV), and to another sort of outcome in 3. On bare oxides alone, it found a lower one in 4 of 7. "], "members": [{"member": "C", "note": "F* + CCl₄ → Cl* + CFCl₃. C goes to a terminal F of the same Al atom. On its way CCl₃ is held as a cation, with a Bader charge of +0.9. No path was converged up to one of its minima, so a higher saddle may lie there. A rearrangement probably hides the desorption's cost, so it may be far too low. Its own record lists a doubt. It counts from the gas bound at another site.", "r²SCAN+rVV10": 1.38, "HSE06-D3(BJ)": 1.45, "rev-vdW-DF2": 1.25, "RPBE": 1.23, "ωB97M-V": 1.49}, {"member": "Ge", "note": "F* + GeCl₄ → Cl* + GeFCl₃. Ge goes to a bridging F of the same Al atom. In r²SCAN+rVV10 this path's own products lie 0.1 eV above the saddle. No path was converged up to one of its minima, so a higher saddle may lie there. Its path ends far above the lowest product."}, {"member": "Si", "note": "F* + SiCl₄ → Cl* + SiFCl₃. Si goes to a bridging F of the same Al atom. In r²SCAN+rVV10 this path's own products lie 0.2 eV above the saddle. No path was converged up to one of its minima, so a higher saddle may lie there. Its path ends far above the lowest product."}, {"member": "Sn", "note": "F* + SnCl₄ → Cl* + SnFCl₃. Sn goes to a terminal F of the same Al atom. In r²SCAN+rVV10 this path's own products lie 0.2 eV above the saddle. In r²SCAN+rVV10 another proposed path, which wasn't followed, has a saddle 0.4 eV lower. Its own record lists a doubt.", "r²SCAN+rVV10": 2.16, "HSE06-D3(BJ)": 2.01, "rev-vdW-DF2": 1.77, "RPBE": 1.08, "ωB97M-V": 2.05}, {"member": "Ti", "note": "F* + TiCl₄ → Cl* + TiFCl₃. Ti goes to a terminal F of the same Al atom. The Ti–F bond is already made at the path's start, and its forming may have a barrier. No path was converged up to one of its minima, so a higher saddle may lie there. In r²SCAN+rVV10 another proposed path, which wasn't followed, has a saddle 0.6 eV lower. Its own record lists a doubt.", "r²SCAN+rVV10": 1.81, "HSE06-D3(BJ)": 1.72, "rev-vdW-DF2": 1.52, "RPBE": 0.69, "ωB97M-V": 1.72}], "agreement": {"margin": 0.03, "all methods but RPBE": {"on_each_member's_sign": {"agree": 3, "disagree": 0}, "on_each_pair's_order": {"agree": 3, "disagree": 0}}, "all methods": {"on_each_member's_sign": {"agree": 3, "disagree": 0}, "on_each_pair's_order": {"agree": 1, "disagree": 2}}, "HSE06-D3(BJ) against r²SCAN+rVV10": {"on_each_member's_sign": {"agree": 3, "disagree": 0}, "on_each_pair's_order": {"agree": 3, "disagree": 0}, "mean_difference": -0.0567, "mean_absolute_difference_as_percent_of_the_mean_size": 5.8, "mean_absolute_difference_in_changes_between_members_as_percent_of_their_mean_size": 28.2}, "rev-vdW-DF2 against r²SCAN+rVV10": {"on_each_member's_sign": {"agree": 3, "disagree": 0}, "on_each_pair's_order": {"agree": 3, "disagree": 0}, "mean_difference": -0.27, "mean_absolute_difference_as_percent_of_the_mean_size": 15.1, "mean_absolute_difference_in_changes_between_members_as_percent_of_their_mean_size": 33.3}, "ωB97M-V against r²SCAN+rVV10": {"on_each_member's_sign": {"agree": 3, "disagree": 0}, "on_each_pair's_order": {"agree": 3, "disagree": 0}, "mean_difference": -0.03, "mean_absolute_difference_as_percent_of_the_mean_size": 5.8, "mean_absolute_difference_in_changes_between_members_as_percent_of_their_mean_size": 28.2}, "RPBE against r²SCAN+rVV10": {"on_each_member's_sign": {"agree": 3, "disagree": 0}, "on_each_pair's_order": {"agree": 1, "disagree": 2}, "mean_difference": -0.783, "mean_absolute_difference_as_percent_of_the_mean_size": 43.9, "mean_absolute_difference_in_changes_between_members_as_percent_of_their_mean_size": 124.4}}}, {"quantity": "the saddle's energy from the gas, in eV", "methods_and_checks": ["A model of a step in thermal atomic layer etching. Materials and reagents are varied systematically, so this pair needn't be a known or workable etch. A star marks what is bound to the surface. Each gas is the one written molecule, though some would condense or form dimers, as those of Al and Ga do strongly. Plane-wave PAW DFT on slabs in the DFT code, with no zero-point terms. A learned potential proposed the structures, r²SCAN+rVV10 converged them, and any other method is a single point on those. This sort missed our check against the temperatures at which chlorosilanes begin to exchange Cl for F on fluoride powders, which tests only an order. Over 14 cases, the path's highest point over the free reagent in r²SCAN+rVV10 put 16 of 22 like pairs (73%) in the measured order, where the mark was 75% and chance gives 50%. No other reagent or sort of surface was tested. Si(CH₃)₄, which doesn't react, lay above SiCl₄ on 5 of the 5 fluorides that have both values, where the mark was 5 of 6. No single step's measured barrier was found. RPBE has no dispersion term, so can put a state that dispersion binds, as it does a large adsorbed molecule, far too high. The methods' agreement is therefore also counted without it. A search with twice the effort and another seed led DFT to a highest saddle or a product over 0.1 eV lower in 8 of 28 repeated cases (by up to 1.19 eV), and to another sort of outcome in 3. On bare oxides alone, it found a lower one in 4 of 7. "], "members": [{"member": "C", "note": "F* + CCl₄ → Cl* + CFCl₃. C goes to a terminal F of the same Al atom. On its way CCl₃ is held as a cation, with a Bader charge of +0.9. No path was converged up to one of its minima, so a higher saddle may lie there. Its own record lists a doubt.", "r²SCAN+rVV10": 0.58, "HSE06-D3(BJ)": 0.83, "rev-vdW-DF2": 0.58, "RPBE": 1.18, "ωB97M-V": 0.81}, {"member": "Ge", "note": "F* + GeCl₄ → Cl* + GeFCl₃. Ge goes to a bridging F of the same Al atom. In r²SCAN+rVV10 this path's own products lie 0.1 eV above the saddle. No path was converged up to one of its minima, so a higher saddle may lie there. Its own record lists a doubt.", "r²SCAN+rVV10": 0.67, "HSE06-D3(BJ)": 0.67, "rev-vdW-DF2": 0.66, "RPBE": 1.16, "ωB97M-V": 0.64}, {"member": "Si", "note": "F* + SiCl₄ → Cl* + SiFCl₃. Si goes to a bridging F of the same Al atom. In r²SCAN+rVV10 this path's own products lie 0.2 eV above the saddle. No path was converged up to one of its minima, so a higher saddle may lie there. Its own record lists a doubt.", "r²SCAN+rVV10": 0.54, "HSE06-D3(BJ)": 0.62, "rev-vdW-DF2": 0.67, "RPBE": 1.78, "ωB97M-V": 0.49}, {"member": "Sn", "note": "F* + SnCl₄ → Cl* + SnFCl₃. Sn goes to a terminal F of the same Al atom. In r²SCAN+rVV10 this path's own products lie 0.2 eV above the saddle. In r²SCAN+rVV10 another proposed path, which wasn't followed, has a saddle 0.4 eV lower. Its own record lists a doubt.", "r²SCAN+rVV10": 0.44, "HSE06-D3(BJ)": 0.5, "rev-vdW-DF2": 0.57, "RPBE": 1.08, "ωB97M-V": 0.46}, {"member": "Ti", "note": "F* + TiCl₄ → Cl* + TiFCl₃. Ti goes to a terminal F of the same Al atom. The Ti–F bond is already made at the path's start, and its forming may have a barrier. No path was converged up to one of its minima, so a higher saddle may lie there. In r²SCAN+rVV10 another proposed path, which wasn't followed, has a saddle 0.6 eV lower. Its own record lists a doubt.", "r²SCAN+rVV10": 0.14, "HSE06-D3(BJ)": 0.15, "rev-vdW-DF2": 0.26, "RPBE": 0.69, "ωB97M-V": 0.12}], "agreement": {"margin": 0.03, "all methods but RPBE": {"on_each_member's_sign": {"agree": 5, "disagree": 0}, "on_each_pair's_order": {"agree": 5, "disagree": 2, "too_close_to_tell": 3}}, "all methods": {"on_each_member's_sign": {"agree": 5, "disagree": 0}, "on_each_pair's_order": {"agree": 5, "disagree": 3, "too_close_to_tell": 2}}, "HSE06-D3(BJ) against r²SCAN+rVV10": {"on_each_member's_sign": {"agree": 5, "disagree": 0}, "on_each_pair's_order": {"agree": 9, "disagree": 1}, "mean_difference": 0.08, "mean_absolute_difference_as_percent_of_the_mean_size": 16.9, "mean_absolute_difference_in_changes_between_members_as_percent_of_their_mean_size": 47.5}, "rev-vdW-DF2 against r²SCAN+rVV10": {"on_each_member's_sign": {"agree": 5, "disagree": 0}, "on_each_pair's_order": {"agree": 7, "disagree": 1, "too_close_to_tell": 2}, "mean_difference": 0.074, "mean_absolute_difference_as_percent_of_the_mean_size": 16.5, "mean_absolute_difference_in_changes_between_members_as_percent_of_their_mean_size": 34.2}, "ωB97M-V against r²SCAN+rVV10": {"on_each_member's_sign": {"agree": 5, "disagree": 0}, "on_each_pair's_order": {"agree": 8, "disagree": 1, "too_close_to_tell": 1}, "mean_difference": 0.03, "mean_absolute_difference_as_percent_of_the_mean_size": 14.8, "mean_absolute_difference_in_changes_between_members_as_percent_of_their_mean_size": 50.8}, "RPBE against r²SCAN+rVV10": {"on_each_member's_sign": {"agree": 5, "disagree": 0}, "on_each_pair's_order": {"agree": 7, "disagree": 2, "too_close_to_tell": 1}, "mean_difference": 0.704, "mean_absolute_difference_as_percent_of_the_mean_size": 148.5, "mean_absolute_difference_in_changes_between_members_as_percent_of_their_mean_size": 132.5}}}, {"quantity": "the adsorption energy, in eV", "methods_and_checks": ["A model of a step in thermal atomic layer etching. Materials and reagents are varied systematically, so this pair needn't be a known or workable etch. A star marks what is bound to the surface. Each gas is the one written molecule, though some would condense or form dimers, as those of Al and Ga do strongly. Plane-wave PAW DFT on slabs in the DFT code, with no zero-point terms. A learned potential proposed the structures, r²SCAN+rVV10 converged them, and any other method is a single point on those. This sort missed our check against the temperatures at which chlorosilanes begin to exchange Cl for F on fluoride powders, which tests only an order. Over 14 cases, the path's highest point over the free reagent in r²SCAN+rVV10 put 16 of 22 like pairs (73%) in the measured order, where the mark was 75% and chance gives 50%. No other reagent or sort of surface was tested. Si(CH₃)₄, which doesn't react, lay above SiCl₄ on 5 of the 5 fluorides that have both values, where the mark was 5 of 6. No single step's measured barrier was found. RPBE has no dispersion term, so can put a state that dispersion binds, as it does a large adsorbed molecule, far too high. The methods' agreement is therefore also counted without it. A search with twice the effort and another seed led DFT to a highest saddle or a product over 0.1 eV lower in 8 of 28 repeated cases (by up to 1.19 eV), and to another sort of outcome in 3. On bare oxides alone, it found a lower one in 4 of 7. "], "members": [{"member": "C", "note": "F* + CCl₄ → Cl* + CFCl₃. Its own record lists a doubt.", "r²SCAN+rVV10": -0.73, "HSE06-D3(BJ)": -0.61, "rev-vdW-DF2": -0.54, "RPBE": 0.44, "ωB97M-V": -0.68}, {"member": "Ge", "note": "F* + GeCl₄ → Cl* + GeFCl₃. Its own record lists a doubt.", "r²SCAN+rVV10": -0.72, "HSE06-D3(BJ)": -0.66, "rev-vdW-DF2": -0.54, "RPBE": 0.36, "ωB97M-V": -0.71}, {"member": "Si", "note": "F* + SiCl₄ → Cl* + SiFCl₃. Its own record lists a doubt.", "r²SCAN+rVV10": -0.71, "HSE06-D3(BJ)": -0.67, "rev-vdW-DF2": -0.53, "RPBE": 0.46, "ωB97M-V": -0.7}, {"member": "Sn", "note": "F* + SnCl₄ → Cl* + SnFCl₃. The gas is bound as an adduct, by its Sn to the surface's F. Its own record lists a doubt.", "r²SCAN+rVV10": -1.53, "HSE06-D3(BJ)": -1.35, "rev-vdW-DF2": -1.12, "RPBE": 0.16, "ωB97M-V": -1.41}, {"member": "Ti", "note": "F* + TiCl₄ → Cl* + TiFCl₃. The gas is bound as an adduct, by its Ti to the surface's F. Its own record lists a doubt.", "r²SCAN+rVV10": -1.65, "HSE06-D3(BJ)": -1.55, "rev-vdW-DF2": -1.26, "RPBE": 0.04, "ωB97M-V": -1.6}], "agreement": {"margin": 0.03, "all methods but RPBE": {"on_each_member's_sign": {"agree": 5, "disagree": 0}, "on_each_pair's_order": {"agree": 7, "disagree": 0, "too_close_to_tell": 3}}, "all methods": {"on_each_member's_sign": {"agree": 0, "disagree": 5}, "on_each_pair's_order": {"agree": 7, "disagree": 0, "too_close_to_tell": 3}}, "HSE06-D3(BJ) against r²SCAN+rVV10": {"on_each_member's_sign": {"agree": 5, "disagree": 0}, "on_each_pair's_order": {"agree": 7, "disagree": 0, "too_close_to_tell": 3}, "mean_difference": 0.1, "mean_absolute_difference_as_percent_of_the_mean_size": 9.4, "mean_absolute_difference_in_changes_between_members_as_percent_of_their_mean_size": 12.6}, "rev-vdW-DF2 against r²SCAN+rVV10": {"on_each_member's_sign": {"agree": 5, "disagree": 0}, "on_each_pair's_order": {"agree": 7, "disagree": 0, "too_close_to_tell": 3}, "mean_difference": 0.27, "mean_absolute_difference_as_percent_of_the_mean_size": 25.3, "mean_absolute_difference_in_changes_between_members_as_percent_of_their_mean_size": 24.9}, "ωB97M-V against r²SCAN+rVV10": {"on_each_member's_sign": {"agree": 5, "disagree": 0}, "on_each_pair's_order": {"agree": 7, "disagree": 0, "too_close_to_tell": 3}, "mean_difference": 0.048, "mean_absolute_difference_as_percent_of_the_mean_size": 4.5, "mean_absolute_difference_in_changes_between_members_as_percent_of_their_mean_size": 9.7}, "RPBE against r²SCAN+rVV10": {"on_each_member's_sign": {"agree": 0, "disagree": 5}, "on_each_pair's_order": {"agree": 7, "disagree": 0, "too_close_to_tell": 3}, "mean_difference": 1.36, "mean_absolute_difference_as_percent_of_the_mean_size": 127.3, "mean_absolute_difference_in_changes_between_members_as_percent_of_their_mean_size": 64.7}}}, {"quantity": "the reaction energy, in eV", "methods_and_checks": ["A model of a step in thermal atomic layer etching. Materials and reagents are varied systematically, so this pair needn't be a known or workable etch. A star marks what is bound to the surface. Each gas is the one written molecule, though some would condense or form dimers, as those of Al and Ga do strongly. Plane-wave PAW DFT on slabs in the DFT code, with no zero-point terms. A learned potential proposed the structures, r²SCAN+rVV10 converged them, and any other method is a single point on those. This sort missed our check against the temperatures at which chlorosilanes begin to exchange Cl for F on fluoride powders, which tests only an order. Over 14 cases, the path's highest point over the free reagent in r²SCAN+rVV10 put 16 of 22 like pairs (73%) in the measured order, where the mark was 75% and chance gives 50%. No other reagent or sort of surface was tested. Si(CH₃)₄, which doesn't react, lay above SiCl₄ on 5 of the 5 fluorides that have both values, where the mark was 5 of 6. No single step's measured barrier was found. RPBE has no dispersion term, so can put a state that dispersion binds, as it does a large adsorbed molecule, far too high. The methods' agreement is therefore also counted without it. A search with twice the effort and another seed led DFT to a highest saddle or a product over 0.1 eV lower in 8 of 28 repeated cases (by up to 1.19 eV), and to another sort of outcome in 3. On bare oxides alone, it found a lower one in 4 of 7. "], "members": [{"member": "C", "note": "F* + CCl₄ → Cl* + CFCl₃. Its own record lists a doubt.", "r²SCAN+rVV10": 0.05, "HSE06-D3(BJ)": 0.04, "rev-vdW-DF2": 0.15, "RPBE": 0.08, "ωB97M-V": 0.07}, {"member": "Ge", "note": "F* + GeCl₄ → Cl* + GeFCl₃. The surface after is in the lowest form that was found with the ligand on that atom, and not the path's own. Its own record lists a doubt.", "r²SCAN+rVV10": 0.39, "rev-vdW-DF2": 0.43, "RPBE": 0.4, "HSE06-D3(BJ)": 0.4, "ωB97M-V": 0.38}, {"member": "Si", "note": "F* + SiCl₄ → Cl* + SiFCl₃. The surface after is in the lowest form that was found with the ligand on that atom, and not the path's own. Its own record lists a doubt.", "r²SCAN+rVV10": -0.23, "rev-vdW-DF2": -0.16, "RPBE": -0.16, "HSE06-D3(BJ)": -0.21, "ωB97M-V": -0.24}, {"member": "Sn", "note": "F* + SnCl₄ → Cl* + SnFCl₃. Its own record lists a doubt.", "r²SCAN+rVV10": 0.64, "HSE06-D3(BJ)": 0.65, "rev-vdW-DF2": 0.65, "RPBE": 0.6, "ωB97M-V": 0.64}, {"member": "Ti", "note": "F* + TiCl₄ → Cl* + TiFCl₃. Its own record lists a doubt.", "r²SCAN+rVV10": 0.1, "HSE06-D3(BJ)": 0.08, "rev-vdW-DF2": 0.11, "RPBE": 0.05, "ωB97M-V": 0.05}], "agreement": {"margin": 0.03, "all methods but RPBE": {"on_each_member's_sign": {"agree": 5, "disagree": 0}, "on_each_pair's_order": {"agree": 9, "disagree": 1}}, "all methods": {"on_each_member's_sign": {"agree": 5, "disagree": 0}, "on_each_pair's_order": {"agree": 9, "disagree": 1}}, "HSE06-D3(BJ) against r²SCAN+rVV10": {"on_each_member's_sign": {"agree": 5, "disagree": 0}, "on_each_pair's_order": {"agree": 10, "disagree": 0}, "mean_difference": 0.002, "mean_absolute_difference_as_percent_of_the_mean_size": 5.0, "mean_absolute_difference_in_changes_between_members_as_percent_of_their_mean_size": 4.8}, "rev-vdW-DF2 against r²SCAN+rVV10": {"on_each_member's_sign": {"agree": 5, "disagree": 0}, "on_each_pair's_order": {"agree": 9, "disagree": 1}, "mean_difference": 0.046, "mean_absolute_difference_as_percent_of_the_mean_size": 16.3, "mean_absolute_difference_in_changes_between_members_as_percent_of_their_mean_size": 11.5}, "ωB97M-V against r²SCAN+rVV10": {"on_each_member's_sign": {"agree": 5, "disagree": 0}, "on_each_pair's_order": {"agree": 9, "disagree": 0, "too_close_to_tell": 1}, "mean_difference": -0.01, "mean_absolute_difference_as_percent_of_the_mean_size": 6.4, "mean_absolute_difference_in_changes_between_members_as_percent_of_their_mean_size": 7.2}, "RPBE against r²SCAN+rVV10": {"on_each_member's_sign": {"agree": 5, "disagree": 0}, "on_each_pair's_order": {"agree": 9, "disagree": 0, "too_close_to_tell": 1}, "mean_difference": 0.004, "mean_absolute_difference_as_percent_of_the_mean_size": 14.2, "mean_absolute_difference_in_changes_between_members_as_percent_of_their_mean_size": 14.9}}}]}